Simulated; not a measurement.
{"formula": "CuTiPSe5", "space_group": "P-1", "property": "point defect", "of": {"defect": "interstitial H"}, "method": {"name": "r²SCAN+rVV10 supercell at one k-point, searched from several starting structures in PBEsol, corrected for its size, and set against HSE06's band edges", "program": "VASP 6.6.1, with our DFT code for the band edges and the permittivity, and pydefect 0.10.1 for the correction"}, "notes": ["Charges from +1 to −1 were calculated, in a supercell of 96 atoms whose images lie 11.4 Å apart. There, at one mean-value k-point, away from Γ, VASP relaxed eleven defect structures with PBEsol, and then, with r²SCAN+rVV10, the best at each charge that the defect held. A relaxation stops, often at its first step in the second functional, once it is predicted to gain under 4 meV more in the first or 8 meV in the second, and that gain is counted. One that runs out of steps may have up to 50 meV left. The size correction (after Kumagai and Oba) uses a static permittivity of 6.7 to 19.0 by axis, from our DFT code's perturbation theory with r²SCAN. That functional gives this crystal a direct gap of only 0.40 eV, so the permittivity is a rough one, from a coarse k-mesh that avoids the points of high symmetry.", "H₂ is taken as no richer than at 1000 K and 1 bar, and all else is at 0 K.", "The remaining notes are on the crystal's structure and ground state.", "r²SCAN+rVV10 puts Cu's and Ag's filled d levels too high, so such a compound's gap is typically 0.6 to 1.1 eV too narrow, and can close."], "structure": {"cell": {"a": 7.29, "b": 7.202, "c": 15.276, "alpha": 78.32, "beta": 89.96, "gamma": 76.75}, "sites": [["Cu", "2i", 0.0355, 0.3471, 0.3714], ["Cu", "2i", 0.447, 0.732, 0.8628], ["Ti", "2i", 0.2256, 0.4997, 0.4998], ["Ti", "2i", 0.2727, 0.5028, 0.9999], ["P", "2i", 0.0649, 0.2148, 0.1554], ["P", "2i", 0.4636, 0.6578, 0.6478], ["Se", "2i", 0.0088, 0.4596, 0.8848], ["Se", "2i", 0.0616, 0.2289, 0.529], ["Se", "2i", 0.0925, 0.0806, 0.2943], ["Se", "2i", 0.1534, 0.8667, 0.9257], ["Se", "2i", 0.2516, 0.5549, 0.3283], ["Se", "2i", 0.275, 0.4438, 0.6717], ["Se", "2i", 0.3191, 0.1395, 0.0716], ["Se", "2i", 0.4122, 0.8996, 0.7113], ["Se", "2i", 0.4393, 0.7597, 0.4997], ["Se", "2i", 0.4754, 0.612, 0.1003]], "relaxed_in": "r²SCAN+rVV10", "starting_structure": "a guess, made by putting other elements into another crystal's structure, and relaxing or resizing it with learned potentials"}, "values": {"host_band_gap_eV": 0.93, "stable_charges": [1, 0, -1], "transition_levels": [{"charges": "+1/0", "above_valence_band_eV": 0.72, "below_conduction_band_eV": 0.21, "kind": "electron localised at the defect"}, {"charges": "0/-1", "above_valence_band_eV": 0.83, "below_conduction_band_eV": 0.1}], "formation_energy_with_fermi_level_at_valence_band_top_eV": {"+1": 0.45, "0": 1.17, "-1": 2.0}, "formation_energy_with_fermi_level_in_mid_gap_eV": 0.92, "growth_for_these_energies": {"favours_the_defect": "most", "chemical_potentials_from_elements_at_0_K_eV": {"H": -0.71}, "in_equilibrium_with": ["H₂ gas at 1000 K and 1 bar"]}, "unpaired_electrons": {"+1": 0, "0": 1, "-1": 0}, "capture_of_a_carrier": {"charge_before": 0, "captures": "hole", "zero_phonon_line_eV": 0.72, "relaxation_energy_eV": 0.17, "mean_phonon_energy_meV": 31, "huang_rhys_factor": 5.3, "classical_barrier_to_nonradiative_capture_eV": 0.47, "emission_peak_if_radiative_eV": 0.56, "emission_width_at_300_K_eV": 0.23}}, "ground_state": {"method": "r²SCAN+rVV10", "program": "our DFT code", "energy_above_hull_meV_per_atom": 0, "magnetic_order": "none"}, "notes_on_the_results": {"notes": ["Aligned by the mean electrostatic potential, HSE06's valence-band top lies 0.24 eV below r²SCAN+rVV10's, and its conduction-band bottom 0.32 eV above r²SCAN+rVV10's, whose gap is 0.37 eV with the supercell's settings. Unless it is said below, a deep level stays put while those edges move, so its depth changes by that edge's shift.", "At the level (+1/0) the electron is localised on a pair of Ti that were 3.31 Å apart. Its energy is taken from the orbital that it fills, in the distorted cell with that orbital empty, since r²SCAN would spread it out, and moves with the conduction-band bottom from r²SCAN to HSE06.", "At a charge of +1, it has 2 Se at 1.62 to 1.97 Å. At a charge of −1, it has 1 P at 1.41 Å, and one P atom has moved 1.0 Å towards it. At a charge of 0 the defect has the localised electron. It is shared by two Ti, which close from 3.31 to 3.14 Å and hold 40% of its orbital each.", "At a charge of 0 the defect can capture a hole from the valence-band top, which frees 0.72 eV. The atoms then move, by 1.6 amu^½ Å in mass-weighted distance, and give 0.17 eV to phonons, so the emission peaks at 0.56 eV. Of that relaxation, 0.05 eV is the correction for the cell's size, mostly for the ions' polarisation beyond it. The motion and its forces are only those within the cell. By the forces that set off that motion, the phonons' mean energy is 31 meV, and so the Huang–Rhys factor is 5.3. That makes the band 0.17 eV wide at half its height in the cold, and 0.23 eV at 300 K. The two states' parabolas cross 0.47 eV up, which is the classical barrier to capture without light. Any error in HSE06's gap passes into these energies. Stiff modes rule the phonons' mean energy, so the Huang–Rhys factor is a lower bound. In our tests in GaN, this method's emission peaks were 0.15 to 0.9 eV too low.", "The level (0/−1) lies so near the conduction-band bottom that the charge −1 may not be stable. The charge 0 is stable by only 0.05 eV, which is within this method's error, so it may not be stable at all. Only its likeliest places were calculated, so a lower one may have been missed. Only the nearest neighbours are listed, so longer bonds may be left out."], "on_the_method": {"known_error": "This sort of defect wasn't checked systematically, but donors' levels deeper than 0.1 eV were 0.4 eV from measured ones on average, and anion vacancies' 0.6 eV; formation energies were 0.5 eV off for Schottky and Frenkel pairs, nearly all in halides, and a like calculation of neutral oxygen vacancies was 0.8 eV off."}}, "run_times": {"this_property": ["Our DFT code, r²SCAN single point, 2 runs (32 atoms): 12 s (16 k-points) and 31 s (60 k-points) on 16 vCPUs (AMD EPYC).", "Our DFT code, r²SCAN single point with band energies, 3 runs (32 atoms): from 21 s (24 k-points, bands at 4 k-points) to 87 s (36 k-points, bands at 134 k-points) on 16 vCPUs, summing to 2.4 min.", "Our DFT code, HSE06 single point with band energies (32 atoms, 12 k-points, bands at 2 k-points): 5.8 min on 32 vCPUs (Intel Xeon).", "Our DFT code, HSE06 single point (32 atoms, 12 k-points): 4.2 min on 32 vCPUs (Intel Xeon).", "Our DFT code, r²SCAN DFPT permittivity and Born charges with their ground state (32 atoms, 12 k-points): 32 min on 16 vCPUs (AMD EPYC).", "Our DFT code, r²SCAN DFPT Γ-point phonons with their ground state (32 atoms, 12 k-points): 2.6 min on 16 vCPUs (AMD EPYC).", "pydefect, finite-size charge corrections, 17 runs: 2 to 3 s each on 4 vCPUs, summing to 43 s.", "Its runs, timed or not, include those on the perfect crystal, and any on an element, but not those behind its hull of competing phases."]}}